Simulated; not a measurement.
{"formula": "K2MnInCl6", "space_group": "P-1", "property": "effective masses", "method": {"name": "r²SCAN+U+rVV10 without spin–orbit coupling or phonons, as the bare bands' conductivity masses, averaged over each edge's carriers at 300 K", "program": "The DFT code and BoltzTraP2 26.3.1"}, "notes": ["A carrier's mass is the harmonic mean over directions.", "The distance to the next band is the least at one k-point, among the states within 0.1 eV of the edge.", "Spin–orbit coupling on its heavy atoms can change the masses markedly.", "The moments are held in their order, which a real crystal may have lost at 300 K. Another order, even of nearly the same energy, can halve or double a heavy mass.", "Values are capped at 50 mₑ. A heavier mass is only rough, and the interpolation's noise can make it far too light.", "These masses can depend strongly on the U, and with the same U two codes differed by a quarter in one of our tests. Real carriers in such a crystal may hop as small polarons, which are left out.", "The remaining notes are on the crystal's structure and ground state.", "In our tests on five chlorides and bromides, the gap in r²SCAN with a U was up to 1.5 eV too narrow.", "r²SCAN+U+rVV10 can choose the wrong magnetic order, or give one to a crystal that really has none."], "caution": "Some of these results are doubtful; see the notes after them.", "structure": {"cell": {"a": 6.83, "b": 7.071, "c": 13.01, "alpha": 75.59, "beta": 78.4, "gamma": 64.16}, "sites": [["K", "2i", 0.0901, 0.1451, 0.6321], ["K", "2i", 0.3648, 0.3616, 0.871], ["Mn", "2i", 0.2661, 0.2486, 0.2474], ["In", "1a", 0, 0, 0], ["In", "1h", 0.5, 0.5, 0.5], ["Cl", "2i", 0.0207, 0.6373, 0.6083], ["Cl", "2i", 0.0609, 0.2286, 0.1072], ["Cl", "2i", 0.1031, 0.6783, 0.1515], ["Cl", "2i", 0.3888, 0.8706, 0.3183], ["Cl", "2i", 0.3911, 0.8715, 0.9265], ["Cl", "2i", 0.4586, 0.7001, 0.6894]], "relaxed_in": "r²SCAN+U+rVV10 (U = 1.7 eV on Mn)", "starting_structure": "a calculated one from the Alexandria database"}, "values": {"electron_mass_mₑ": 1.2, "electron_masses_by_direction_mₑ": {"at 12° from b": 0.72, "at 13° from the normal to the bc plane": 1.0, "normal to the ab plane": 10}, "electron_density_of_states_mass_mₑ": 1.1, "effective_density_of_conduction_states_at_300_K_per_cm3": 3e+19, "distance_to_the_next_conduction_band_of_its_spin_eV": 0.03, "hole_mass_mₑ": 3.8, "hole_masses_by_direction_mₑ": {"at 12° from the normal to the ac plane": 1.6, "at 6° from a": 6.7, "normal to the ab plane": "over 50"}, "hole_density_of_states_mass_mₑ": 4.1, "effective_density_of_valence_states_at_300_K_per_cm3": 2.1e+20, "distance_to_the_next_valence_band_of_its_spin_eV": 0.25}, "ground_state": {"method": "r²SCAN+U+rVV10", "program": "dft", "energy_above_hull_meV_per_atom": 66, "magnetic_order": "antiferromagnetic", "kind_of_order_is_decided_in_this_method": false}, "notes_on_the_results": {"notes": ["Holes: 1.58 mₑ at 12° from the normal to the ac plane, 6.70 at 6° from a and over 100000 normal to the ab plane, with a harmonic mean of 3.83. Their density-of-states mass, with all bands and valleys, is 4.12 mₑ. At the edge's own wavevector, the next band of its spin lies 0.36 eV lower. Among the states within 0.1 eV of the edge, that vertical distance falls to about 0.25 eV.", "The magnetic cell is twice as large as the crystal's primitive cell. That folds the bands, so the next band can be the same one, brought from another wavevector.", "The remaining notes are on the crystal's structure and ground state.", "The crystal's relaxation began in space group R-3 with 10 atoms in the primitive cell, and didn't keep that symmetry.", "Against the structure on which the magnetic orders were first compared, the lowest one's relaxation strains the crystal by up to 6.6% and shifts atoms by up to 0.83 Å."], "on_the_method": {"known_error": "We have no test on magnets or on bands as narrow as its holes', whose masses depend strongly on the functional and the U, and whose real carriers often hop as small polarons."}}, "run_times": {"this_property": ["r²SCAN+U+rVV10 single point with band energies, 8 runs (40 atoms, 128 k-points, spin-polarised): from 2.7 min to 9.9 min (both of those: bands at 160 k-points) on 16 vCPUs, summing to 48 min.", "BoltzTraP2, band interpolation and Boltzmann transport (40 atoms, 8 bands, 494 irreducible k-points): 4 s on 4 vCPUs (Intel Xeon).", "Together these used 13 vCPU-hours."]}}